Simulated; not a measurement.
{"formula": "SrCo2As2", "space_group": "I4/mmm", "property": "electric field gradients and quadrupole couplings", "method": {"name": "r²SCAN", "program": "dft", "known_error": "In our tests on 74 crystals, none a known magnet or with a U, 83 quadrupole couplings lay typically 10% from the measured ones, but small ones can be far off, and in four salts with nearly degenerate d orbitals Fe's Mössbauer splittings were mostly 1.6 to 3 times too large."}, "notes": ["The gradients are for atoms at rest. Vzz is the tensor's principal value of largest size. A coupling is the size of eQVzz/h, for the isotope's tabulated quadrupole moment Q (Stone, IAEA, INDC(NDS)-0833, 2021).", "The gradients are those of the magnetic state, whose order, uneven filling of the orbitals or slight distortion can give a site a gradient or an asymmetry that the structure's symmetry forbids. Where it makes a site's atoms differ, the largest is given. An NQR line leaves out the hyperfine field of that order, which would split it.", "The remaining notes are on the crystal's structure and ground state.", "r²SCAN can give a metal moments that are too large, or that the real one lacks, and can choose the wrong order."], "caution": "Some of these results are doubtful; see the notes after them.", "values": {"sites": {"Sr": {"Vzz_1e21_V_per_m2": -2.16, "asymmetry": 0.54, "isotope": "87Sr", "quadrupole_coupling_size_MHz": 15.9, "highest_NQR_line_MHz": 2.59}, "Co": {"Vzz_1e21_V_per_m2": 1.51, "asymmetry": 0.87, "isotope": "59Co", "quadrupole_coupling_size_MHz": 15.3, "highest_NQR_line_MHz": 3.01}, "As": {"Vzz_1e21_V_per_m2": 2.32, "asymmetry": 0.31, "Vzz_axis": "along c", "isotope": "75As", "quadrupole_coupling_size_MHz": 17.4, "highest_NQR_line_MHz": 8.86}}}, "structure": {"cell": {"a": 3.934, "c": 11.778}, "sites": [["Sr", "2a", 0, 0, 0], ["Co", "4d", 0, 0.5, 0.25], ["As", "4e", 0, 0, 0.3543]], "relaxed_in": "r²SCAN", "starting_structure": "a calculated one from the Materials Project"}, "ground_state": {"method": "r²SCAN", "program": "dft", "energy_above_hull_meV_per_atom": 0, "magnetic_order": "antiferromagnetic"}, "notes_on_the_results": {"notes": ["By Löwdin's projections, As's p orbital along the axis of Vzz holds 1.25 electrons, and the two across it 1.29 each on average. These counts move charge from anions to cations, so they compare only between sites with like neighbours, and to about 0.03 electron. So small an imbalance says little about the gradient.", "At Sr and Co, a coarser mesh of k-points may change the gradient by up to a quarter, or by 0.04 × 10²¹ V/m² where it is small.", "Where the asymmetry is near 1, Vzz's sign and axis say little.", "The remaining notes are on the crystal's structure and ground state.", "In its magnetic order, a distortion strains the crystal by up to 1.5%, which is averaged out in the structure that is given."]}, "run_times": {"this_property": ["r²SCAN single point with electric field gradients, 2 runs (10 atoms, spin-polarised): 45 s (1,152 k-points) and 88 s (2,160 k-points) on 16 vCPUs (AMD EPYC).", "r²SCAN single point (10 atoms, 600 k-points, spin-polarised): 32 s on 16 vCPUs (AMD EPYC).", "Together these used 44 vCPU-minutes."]}}